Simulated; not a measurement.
{"formula": "MgCdSe2", "space_group": "P3m1", "property": "point defect", "of": {"defect": "interstitial Se"}, "method": {"name": "HSE06 supercell at one k-point, with the atoms held where r²SCAN+rVV10 left them after a search in PBEsol, and corrected for its size", "program": "VASP 6.6.1, with our DFT code for the band gap and the permittivities, and pydefect 0.10.1 for the correction"}, "notes": ["Charges from +2 to −2 were calculated, in a supercell of 48 atoms whose images lie 11.0 Å apart. There, at one mean-value k-point, away from Γ, VASP relaxed 16 defect structures with PBEsol, and then, with r²SCAN+rVV10, the best at each charge that the defect held. A relaxation stops, often at its first step in the second functional, once it is predicted to gain under 4 meV more in the first or 8 meV in the second, and that gain is counted. One that runs out of steps may have up to 50 meV left. The size correction (after Kumagai and Oba) uses a static permittivity of 7.8 to 8.2 by axis.", "VASP then ran HSE06 on six of the defect's structures and on the perfect cell, with the atoms held. Those are the states that were stable in r²SCAN or might become so, and the hybrid hasn't tested any other charge. The valence-band top is the perfect cell's highest level, moved by r²SCAN's step from its k-point to the true top, and the gap of 2.4 eV is HSE06's by our DFT code.", "Each charge's spin was chosen at a k-point that splits degenerate levels, and in PBEsol unless another came close there, so a higher one may be the true one. Only its likeliest places were calculated, so a lower one may have been missed. Only the nearest neighbours are listed, so longer bonds may be left out.", "The remaining notes are on the crystal's structure and ground state.", "The gap in r²SCAN+rVV10 is typically 20 to 30% too narrow, by our tests."], "caution": "Some of these results are doubtful; see the notes after them.", "values": {"host_band_gap_eV": 2.36, "stable_charges": [2, 1, 0, -2], "transition_levels": [{"charges": "+2/+1", "above_valence_band_eV": 0.3, "below_conduction_band_eV": 2.07}, {"charges": "+1/0", "above_valence_band_eV": 0.4, "below_conduction_band_eV": 1.96}, {"charges": "0/-2", "above_valence_band_eV": 2.22, "below_conduction_band_eV": 0.14}]}, "structure": {"cell": {"a": 4.262, "c": 6.922}, "sites": [["Mg", "1a", 0, 0, 0], ["Cd", "1b", "1/3", "2/3", 0.4932], ["Se", "1a", 0, 0, 0.6285], ["Se", "1b", "1/3", "2/3", 0.1111]], "relaxed_in": "r²SCAN+rVV10", "starting_structure": "a calculated one from the Open Quantum Materials Database"}, "ground_state": {"method": "r²SCAN+rVV10", "program": "our DFT code", "energy_above_hull_meV_per_atom": 13, "magnetic_order": "none"}, "notes_on_the_results": {"notes": ["As the Fermi level rises through the gap, the defect's charge goes from +2 to +1, then 0, then −2. (+2/+1) lies 0.30 eV above the valence-band top and 2.07 eV below the conduction-band bottom. (+1/0) lies 0.40 eV above the valence-band top and 1.96 eV below the conduction-band bottom. (0/−2) lies 2.22 eV above the valence-band top and 0.14 eV below the conduction-band bottom. It takes more than one electron at once (negative U), and there the charge −1 lies 0.34 eV higher.", "Counting from the valence-band top, the study from r²SCAN+rVV10's energies, in the same gap, has (+2/+1) at 0.26 eV; (+1/0) at 0.42 eV; (0/−2) at 2.07 eV.", "At a charge of −2, it has 3 Mg at 2.63 Å, 3 Cd at 2.82 Å and 3 Se at 3.20 Å. At a charge of 0, it has 1 Se at 2.41 Å and 3 Mg at 2.49 to 2.77 Å, and one Se atom has moved 1.3 Å away from it. At a charge of +1, with one unpaired electron and 61% of the atoms' spin on one Se, it has 1 Se at 2.35 Å and 1 Mg at 2.61 Å, and one Mg atom has moved 1.3 Å away from it. At a charge of +2, it has 2 Se at 2.39 to 2.60 Å and 1 Mg at 2.58 Å, and one Mg atom has moved 1.6 Å away from it.", "That near the valence-band top, and at so high a charge, (+2/+1) may not lie in the gap at all, given the error of the correction for the cell's size. That near the conduction-band bottom, and at so high a charge, (0/−2) may not lie in the gap at all, given the error of the correction for the cell's size.", "The charge +1 is stable by only 0.05 eV, which is within this method's error, so it may not be stable at all."], "on_the_method": {"known_error": "This sort of defect wasn't checked systematically, but donors' levels deeper than 0.1 eV were 0.3 eV from measured ones on average, and anion vacancies' 0.5 eV."}}, "run_times": {"this_property": ["Our DFT code, r²SCAN single point, 2 runs (4 atoms): 7 s (108 k-points) and 9 s (450 k-points) on 4 vCPUs (AMD EPYC).", "Our DFT code, r²SCAN single point with band energies, 2 runs (4 atoms, 108 k-points): 6 s (bands at 3 k-points) and 8 s (bands at 69 k-points) on 4 vCPUs (AMD EPYC).", "Our DFT code, HSE06 single point (4 atoms, 108 k-points): 12 s on 16 vCPUs (Intel Xeon).", "Our DFT code, r²SCAN single point with band energies (4 atoms, 240 k-points, bands at 4 k-points): 10 s on 4 vCPUs (Intel Xeon).", "Our DFT code, r²SCAN DFPT Γ-point phonons, permittivity and Born charges with their ground state (4 atoms, 196 k-points, further k-points of its own for the field's response): 58 s on 4 vCPUs (Intel Xeon).", "pydefect, finite-size charge corrections, 29 runs: 2 to 3 s each on 4 vCPUs (AMD EPYC), summing to 67 s.", "Its runs, timed or not, include those on the perfect crystal, and the semilocal search for the defect's structures."]}}